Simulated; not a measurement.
{"property": "formation energy and charge levels of a defect in a 2D semiconductor or insulator", "host": "monolayer InSe (GaSe type)", "formula": "InSe", "defect": "Cr on a site of In", "symbol": "Cr_In", "series": ["Atoms on a site of In, in monolayer InSe, with what is put in changing", "Monolayers with Cr on the site of a cation, with the host changing"], "method": "Plane-wave PAW DFT in our DFT code, on a free-standing monolayer that repeats only in its plane, with no symmetry and no vibrations. r²SCAN+rVV10 made 96 rough relaxations in a cell of 36 sites at one k-point, from different sites, remade bonds, random moves and net spins, and from the lowest neutral shapes among 120 relaxations in a learned potential. The search had no starts from the learned potential PET-MAD. In 3,051 other cases its starts gave a neutral form over 0.1 eV (4% of a typical gap) below the other first starts' in 1.0%, and such a form of another defect in 2.4%. That test covered only neutral states. r²SCAN+rVV10 relaxed the lowest few at each charge in the main cell of 144 sites at Γ, and HSE06, which has no dispersion here, relaxed the lowest few of those, and each charge's shape at the next. r²SCAN+rVV10 also tried HSE06's lowest. rev-vdW-DF2 relaxed only r²SCAN+rVV10's lowest, or failing that HSE06's. Each of these three functionals has its own lattice, which is held. Forces were brought under 0.025 eV/Å. The charges from −2 to +2 were tried. The screened hybrid is a single point on HSE06's structure. It is r²SCAN with a share of exact exchange that follows the sheet's calculated screening, from 14% at short range to 100% at long range. Spin–orbit coupling is only in the values that name it, which are single points with any moment along the normal. Each listed charge's lowest state in the main cell was tested by our DFT code's search for lower electronic states. A charged cell is corrected to a lone defect by our own form of the dielectric-slab correction (after Komsa and others, Phys. Rev. X 4, 031044), with r²SCAN+rVV10's static polarisabilities and the far atoms' potentials.", "lab_check_and_known_error": "This kind missed its lab check for levels, sites and ionisation energies, and passed it for the type of doping. The levels were measured by tunnelling in Mo and W dichalcogenides on substrates, while these sheets are free, and are themselves uncertain by 0.1 to 0.35 eV. With spin–orbit shifts added, HSE06's one-electron levels missed 21 measured depths by 0.30 eV on average (14% of the gap, against a mark of 10%), mostly by being shallower, and ordered 87% of clearly different pairs rightly. Its charge transition levels missed 12 by 0.29 eV (15%), the screened hybrid's by 0.27 (14%), and both ordered only 55% rightly. HSE06 had the measured type of doping in 24 of 26 cases, and the site, shape or spin in 10 of 14, some of them measured on thicker crystals, and two hosts' ionisation energies missed by 3% on average. Before doubtful measurements were set aside those were 25 of 29, 10 of 15 and, for three hosts, 6%. No formation energy was checked against a measurement. In r²SCAN+rVV10, and mostly in Mo and W dichalcogenides, a cell about twice as large moved formation energies and levels by 0.02 eV on average (under 1% of the mean energy or gap), though a shallow carrier's can move by 0.2. In that functional VASP repeated 49 formation energies to 0.02 eV on average (0.7% of their mean size), and 99 levels to under 0.01 eV (0.3% of the gap). In 59 cases from across this kind, a search with three times the starts found an HSE06 state that was over 0.1 eV lower (4% of a typical gap) at 10 of 195 charges, by up to 0.85 eV, though at none in a Mo or W dichalcogenide.", "definitions": "A defect counts as named while its guests stay near their sites and no other atom leaves its own by most of a bond. Other defects of the same atoms, such as swaps, weren't searched in full. Charge transition levels are thermodynamic, between the lowest shapes and spins found at each charge, and include the weakly screened energy of charging a sheet in vacuum. Of the band gaps, only the screened hybrid's and G₀W₀'s have that energy too, so a level just beyond another method's edge (a negative depth) can be inside a free sheet's gap. The screened hybrid's depths can be a few tenths of an eV too large, as its gap is mostly wider than G₀W₀'s and lacks spin–orbit coupling. A substrate or a dielectric would narrow the gap, and make donors and acceptors shallower. A carrier spreads over the cell if its mean weight on the outer half of the atoms is over 60% of that on all. A charge that is only such a carrier isn't counted, and a method that doesn't hold a charge has no value for its levels. A defect that is positive at mid-gap acts as a donor, and one that is negative as an acceptor, while a neutral one may still be a deep trap. There two charges are given where a level lies within 0.1 eV, and a neutral defect's spread carrier counts as given up. The screening length is 2π times the in-plane polarisability. One-electron levels are Kohn–Sham eigenvalues above that method's valence band, aligned by the far atoms with no charge correction. They're among the ten bands on either side of the last filled one, less those that spread over the cell. Without spin or spin–orbit coupling each holds two electrons. HSE06's solid reservoirs have r²SCAN+rVV10's cells, which are scaled to its own minimum unless they hold layers, chains or molecules. In a limit that is rich in one of the host's elements, the monolayer sets the other's, and no further compound is considered. A method in which the monolayer is unstable against its elements has no such limits. Heights count from the bent sheet, and nearest atoms are in Å from the defect's middle, with z along the normal. Moments are Hirshfeld's. A small v is a vacancy.", "notes": ["The functionals differ over magnetic metals, and HSE06 suits them least, so formation energies from metallic Cr are less sure, though the levels don't rest on that. In HSE06, r²SCAN+rVV10 and rev-vdW-DF2 that metal has 3.2, 2.4 and 0.7 μB, and a cohesion of 2.8, 3.7 and 4.3 eV an atom.", "Cr_In(+1) is counted, in r²SCAN+rVV10 and the runs that start from it, with a net spin of 2 μB and another shape. There: One Cr lies 0.27 Å outwards from a site of In, with 3 Se at 2.33 Å and 1 In at 2.79 Å.", "In HSE06 the level to the charge +2 lies well inside the valence band, and isn't listed.", "In HSE06 the level to the charge -2 lies well inside the conduction band, and isn't listed."], "host_values": {"lattice_constants_Å": {"HSE06": [4.039], "r²SCAN+rVV10": [4.007], "rev-vdW-DF2": [4.049]}, "bonds_in_HSE06_Å": {"In–Se": [2.65], "In–In": [2.8]}, "band_gap_eV": {"HSE06": 2.27, "screened hybrid": 3.18, "r²SCAN+rVV10": 2.07, "rev-vdW-DF2": 1.46, "r²SCAN+rVV10 with spin–orbit coupling": 2.05, "G₀W₀ from r²SCAN, on HSE06's structure": 3.02}, "valence_band_from_the_vacuum_eV": {"HSE06": -6.43, "screened hybrid": -6.95, "r²SCAN+rVV10": -6.27, "rev-vdW-DF2": -6.16, "r²SCAN+rVV10 with spin–orbit coupling": -6.24}, "static_screening_length_in_r²SCAN+rVV10_Å": 40.1, "carriers_trapped_by_the_perfect_sheet": {"about": "In the same cells and methods, the sheet with no defect was searched for a pair of holes or of electrons that traps itself, from joined atoms and broken bonds, and in HSE06 for a single carrier, from a few distortions. A positive depth means that they are lower trapped than in the band, and a negative one that the state is metastable. No barrier to trapping was calculated, and none of this was checked against a measurement.", "states": [{"carriers": "a hole", "structure_in_HSE06": "No bond is made or broken. The largest moment is 0.09 μB, on Se.", "transition": "(+1/0)", "above_the_valence_band_eV": {"HSE06": -0.24, "screened hybrid": 0.2}}, {"carriers": "two holes", "structure_in_HSE06": "One In lies 1.09 Å outwards from a site of In, with 3 Se at 2.52 Å. One In lies 1.09 Å outwards from a site of In, with 3 Se at 2.52 Å. Those two sites are 2.80 Å apart, one above the other.", "transition": "(+2/0)", "above_the_valence_band_eV": {"HSE06": -0.41, "screened hybrid": -0.05, "r²SCAN+rVV10": -0.74}}]}, "formation_energy_eV_per_formula_unit": {"HSE06": -1.29, "r²SCAN+rVV10": -1.2, "rev-vdW-DF2": -0.89}}, "formation_energy_when_neutral_eV": {"from bcc Cr and solid In (I4/mmm)": {"HSE06": 1.2, "r²SCAN+rVV10": 1.46, "rev-vdW-DF2": 1.74}, "on the two limits": "They are lower bounds, since a guest's own compounds with the host's elements may form first, which can raise them by several eV.", "In-rich, with Cr from bcc Cr": {"HSE06": 1.2, "r²SCAN+rVV10": 1.46, "rev-vdW-DF2": 1.74}, "Se-rich, with Cr from bcc Cr": {"HSE06": -0.09, "r²SCAN+rVV10": 0.26, "rev-vdW-DF2": 0.85}}, "charge_with_the_Fermi_level_at_mid_gap": {"HSE06": "0", "screened hybrid": "0", "r²SCAN+rVV10": "0", "rev-vdW-DF2": "0"}, "charges_stable_within_the_gap": {"HSE06": [1, 0, -1], "screened hybrid": [1, 0, -1]}, "charge_transition_levels": [{"transition": "(+1/0)", "caution": "Some of these results are doubtful; see the notes after them.", "from_the_vacuum_eV": {"HSE06": -6.01, "screened hybrid": -6.28, "r²SCAN+rVV10": -6.19, "rev-vdW-DF2": -5.91, "r²SCAN+rVV10 with spin–orbit coupling": -6.18}, "above_the_valence_band_eV": {"HSE06": 0.43, "screened hybrid": 0.67, "r²SCAN+rVV10": 0.08, "rev-vdW-DF2": 0.25, "r²SCAN+rVV10 with spin–orbit coupling": 0.06}, "below_the_conduction_band_eV": {"HSE06": 1.84, "screened hybrid": 2.51, "r²SCAN+rVV10": 1.99, "rev-vdW-DF2": 1.21, "r²SCAN+rVV10 with spin–orbit coupling": 1.99}, "notes_on_the_results": {"caution": ["At the charge +1, r²SCAN+rVV10 has another shape or spin than HSE06, and rev-vdW-DF2 starts from that."]}}, {"transition": "(0/-1)", "from_the_vacuum_eV": {"HSE06": -5.01, "screened hybrid": -5.03, "r²SCAN+rVV10": -4.82, "rev-vdW-DF2": -4.78, "r²SCAN+rVV10 with spin–orbit coupling": -4.82}, "above_the_valence_band_eV": {"HSE06": 1.43, "screened hybrid": 1.91, "r²SCAN+rVV10": 1.45, "rev-vdW-DF2": 1.38, "r²SCAN+rVV10 with spin–orbit coupling": 1.42}, "below_the_conduction_band_eV": {"HSE06": 0.84, "screened hybrid": 1.27, "r²SCAN+rVV10": 0.62, "rev-vdW-DF2": 0.09, "r²SCAN+rVV10 with spin–orbit coupling": 0.63}}], "agreement_of_the_methods": "HSE06, r²SCAN+rVV10 and rev-vdW-DF2 agree on the sign of the formation energy from the elements, and span 0.54 eV, or 31% of the largest. HSE06, screened hybrid, r²SCAN+rVV10 and rev-vdW-DF2 agree on its charge at mid-gap. From the vacuum, the 4 functionals' (+1/0) levels span 0.37 eV, or 16% of HSE06's gap. From the vacuum, the 4 functionals' (0/-1) levels span 0.25 eV, or 11% of HSE06's gap.", "states": [{"charge": 1, "method": "HSE06", "net_spin_μB": 4, "structure": "One Cr lies 1.09 Å outwards and 0.20 Å sideways from a site of In, with 3 Se at 2.46 Å. From it, that site's other neighbours are 1 In at 4.86 Å.", "largest_moments_μB": ["Cr 3.85"], "Bader_charges_e": ["Cr +1.10"], "one_electron_levels_in_the_gap_eV": {"HSE06": ["1.78: up, empty, 62% on Cr, 27% on Se, 11% on In", "2.13: up, empty, 56% on Se, 43% on In", "2.13: down, empty, 56% on Se, 43% on In"], "r²SCAN+rVV10 with spin–orbit coupling": ["0.57: empty", "0.61: empty", "1.09: empty", "1.77 (×2): empty", "2.03 (×2): empty"]}, "charge_correction_eV": 0.7, "nearest_atoms": ["Cr 0.00 0.00 2.44", "Se -2.24 -0.97 2.77", "Se 2.24 -0.98 2.77", "Se 0.00 2.46 2.63", "In 0.00 0.21 -2.42", "In 2.04 -3.28 1.49", "In -2.05 -3.28 1.49", "In 2.04 3.64 1.44", "In -2.04 3.64 1.44"], "next_states_found": [{"higher_by_eV": {"HSE06": 0.17}, "net_spin_μB": 4, "structure": "One Se lies 1.66 Å inwards and 0.52 Å sideways from a site of Se, with 3 In at 2.53, 2.86 and 2.90 Å and 1 Cr at 2.71 Å. One Cr lies 0.41 Å sideways from a site of In, with 4 Se at 2.53 (×3) and 2.71 Å. From it, that site's other neighbours are 1 In at 3.76 Å. Those two sites are 4.67 Å apart. The sheet bends by 0.3 Å across the cell."}, {"higher_by_eV": {"HSE06": 0.49}, "net_spin_μB": 2, "structure": "One Cr lies 0.24 Å outwards from a site of In, with 3 Se at 2.37 Å and 1 In at 2.92 Å. Its moments are opposed (a broken-symmetry state), so this isn't a true gap between multiplets."}]}, {"charge": 0, "method": "HSE06", "net_spin_μB": 3, "structure": "One Cr lies 0.39 Å outwards and 0.15 Å sideways from a site of In, with 3 Se at 2.46 Å and 1 In at 2.88 Å.", "largest_moments_μB": ["Cr 3.45", "In -0.19", "Se -0.08", "Se -0.08", "Se -0.07", "Se -0.06"], "Bader_charges_e": ["Cr +1.04"], "one_electron_levels_in_the_gap_eV": {"HSE06": ["0.02 (×2): up, filled, 66% on Se, 34% on In", "1.62: up, empty, 42% on Se, 30% on Cr, 28% on In", "1.79: up, empty, 55% on Cr, 30% on Se, 14% on In", "0.01: down, filled, 66% on Se, 34% on In", "0.04: down, filled, 61% on Se, 31% on In, 8% on Cr"], "r²SCAN+rVV10 with spin–orbit coupling": ["0.01 (×3): filled", "0.04: filled", "0.25: filled", "1.12: empty", "1.46: empty"]}, "nearest_atoms": ["Cr 0.00 0.00 1.82", "Se -0.01 2.35 2.54", "In -0.01 0.13 -1.05", "Se -2.14 -0.96 2.56", "Se 2.13 -0.96 2.58", "In 2.03 -3.35 1.40", "In -2.04 -3.35 1.40", "In -2.07 3.59 1.41", "In 2.05 3.60 1.41"], "next_states_found": [{"higher_by_eV": {"HSE06": 0.41}, "net_spin_μB": 5, "structure": "One Cr lies 0.18 Å outwards from a site of In, with 3 Se at 2.51 (×2) and 2.57 Å and 1 In at 3.03 Å."}, {"higher_by_eV": {"HSE06": 0.5}, "net_spin_μB": 5, "structure": "One Se lies 1.35 Å inwards and 0.32 Å sideways from a site of Se, with 3 In at 2.60 and 2.75 (×2) Å and 1 Cr at 2.70 Å. One Cr lies 0.39 Å inwards and 0.48 Å sideways from a site of In, with 4 Se at 2.56, 2.67 (×2) and 2.70 Å and 1 In at 2.92 Å. Those two sites are 4.67 Å apart. The sheet bends by 0.3 Å across the cell."}]}, {"charge": -1, "method": "HSE06", "net_spin_μB": 4, "structure": "One Cr lies 0.36 Å outwards from a site of In, with 3 Se at 2.55 Å and 1 In at 2.78 Å.", "largest_moments_μB": ["Cr 3.88"], "Bader_charges_e": ["Cr +0.94"], "one_electron_levels_in_the_gap_eV": {"HSE06": ["0.03: up, filled, 64% on Se, 33% on In", "0.13 (×2): up, filled, 64% on Se, 34% on In", "0.47 (×2): up, filled, 48% on Cr, 43% on Se, 9% on In", "0.10 (×2): down, filled, 65% on Se, 35% on In", "0.33: down, filled, 55% on Se, 33% on In, 12% on Cr"], "r²SCAN+rVV10 with spin–orbit coupling": ["0.04 (×2): filled", "0.06: filled", "0.10 (×2): filled", "0.30 (×2): filled", "0.32: filled", "1.15 (×2): filled", "1.82: empty"]}, "charge_correction_eV": 0.68, "nearest_atoms": ["Cr 0.00 0.00 1.84", "In 0.00 0.00 -0.94", "Se 2.09 -1.20 2.69", "Se -2.09 -1.20 2.69", "Se 0.00 2.41 2.69", "In 2.01 3.49 1.44", "In -2.02 -3.48 1.44", "In -2.01 3.49 1.44", "In 2.02 -3.49 1.44", "In -4.03 0.00 1.44", "In 4.03 0.00 1.44"]}], "lowest_neutral_shapes_of_the_search": [{"method": "r²SCAN+rVV10, roughly, in the small cell", "above_the_lowest_eV": 0.0, "net_spin_μB": 3, "structure": "One Cr lies 0.38 Å outwards and 0.07 Å sideways from a site of In, with 3 Se at 2.42 Å and 1 In at 2.79 Å."}, {"method": "r²SCAN+rVV10, roughly, in the small cell", "above_the_lowest_eV": 0.61, "net_spin_μB": 3, "structure": "One Se lies 1.36 Å inwards and 0.45 Å sideways from a site of Se, with 3 In at 2.70, 2.72 and 2.74 Å and 1 Cr at 2.71 Å. One Cr lies 0.33 Å inwards and 0.45 Å sideways from a site of In, with 4 Se at 2.51 (×2), 2.55 and 2.71 Å and 1 In at 2.71 Å. Around a taken site of In, Se–Se has closed from 4.01 to 3.40 Å. Those two sites are 4.67 Å apart."}, {"method": "r²SCAN+rVV10, roughly, in the small cell", "above_the_lowest_eV": 0.71, "net_spin_μB": 5, "structure": "One Se lies 1.25 Å inwards and 0.34 Å sideways from a site of Se, with 3 In at 2.62 and 2.71 (×2) Å and 1 Cr at 2.69 Å. One Cr lies 0.47 Å inwards and 0.58 Å sideways from a site of In, with 4 Se at 2.54, 2.60, 2.65 and 2.69 Å and 1 In at 2.87 Å. Around a taken site of In, Se–Se has closed from 4.01 to 3.48 Å. Those two sites are 4.67 Å apart."}], "run_times": ["r²SCAN+rVV10 single point in our DFT code (36 atoms): 12 s on 4 vCPUs (AMD EPYC).", "r²SCAN+rVV10 rough relaxations of the search, up to eight in turn, in our DFT code, 22 runs (36 atoms): 95 to 1,345 s each on 4 vCPUs (AMD EPYC 9755).", "relaxations with a learned potential, and not DFT (36 atoms): 2 s on one shared H100.", "r²SCAN+rVV10 single point in our DFT code, 7 runs (144 atoms): 79 to 377 s each on 16 vCPUs (AMD EPYC, AMD EPYC 9755, Intel Xeon Platinum 8488C).", "r²SCAN+rVV10 relaxation in our DFT code, 11 runs (144 atoms): 526 to 1,091 s each on 16 vCPUs (AMD EPYC 9755, Intel Xeon 6975P-C).", "HSE06 single point in our DFT code (144 atoms): 15 s on one H200.", "HSE06 relaxation in our DFT code, 19 runs (144 atoms): 25 to 69 s each on one H100.", "r²SCAN+rVV10 relaxation in our DFT code, in which at least one calculation stopped for want of memory (144 atoms): 570 s on 16 vCPUs (AMD EPYC 9755).", "r²SCAN+rVV10 relaxation in our DFT code (144 atoms): 23 s on one H100.", "HSE06 search for a lower electronic state in our DFT code, 5 runs (144 atoms): 75 to 115 s each on one H100.", "r²SCAN+rVV10 search for a lower electronic state in our DFT code, 5 runs (144 atoms): 935 to 1,625 s each on 16 vCPUs (AMD EPYC 9755).", "screened hybrid single point in our DFT code (144 atoms): 53 s on one H200.", "screened hybrid single point with a search for a lower electronic state in our DFT code, 5 runs (144 atoms): 217 to 254 s each on one H100.", "rev-vdW-DF2 single point in our DFT code (144 atoms): 48 s on 16 vCPUs (AMD EPYC).", "rev-vdW-DF2 relaxation with a search for a lower electronic state in our DFT code, 5 runs (144 atoms): 453 to 788 s each on 16 vCPUs (AMD EPYC 9755, Intel Xeon 6975P-C).", "r²SCAN+rVV10 spin–orbit single point in our DFT code (144 atoms): 18 s on one H200.", "r²SCAN+rVV10 spin–orbit single point with a search for a lower electronic state in our DFT code, 5 runs (144 atoms): 60 to 93 s each on one H100."]}